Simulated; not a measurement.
{"formula": "CrSbSe3", "space_group": "P2_1/m", "property": "dielectric response", "method": {"name": "PBEsol+U (U = 2.8 eV on Cr) perturbation theory, at 0 K", "program": "dft", "known_error": "In our tests of PBEsol on magnetic insulators, nearly all with a U, the electronic permittivity was typically 17% above the measured one (17 crystals, whose mean errors ran from 5 to 40%), and the static one typically 15% off, mostly too high, and at worst by about 43% (19, many measured at room temperature), but no tested crystal was made of layers or chains."}, "notes": ["The values leave out spin–orbit coupling.", "The remaining notes are on the crystal's structure and ground state.", "r²SCAN+rVV10 can choose the wrong magnetic order, or give one to a crystal that really has none."], "caution": "The crystal's structure or ground state is in some doubt; see the notes after the results.", "values": {"static_permittivity": null, "electronic_permittivity": null, "ionic_permittivity": null, "refractive_index": null, "principal_refractive_indices": null, "birefringence": null, "reflectance_below_the_gap": null, "electronic_polarisability_Å3_per_formula_unit": null, "static_permittivity_tensor": null, "electronic_permittivity_tensor": null, "born_charges_e": null, "infrared_active_frequencies_cm-1": null, "permittivity_that_each_adds": null, "other_optical_frequencies_cm-1": null, "highest_polar_longitudinal_frequency_cm-1": null}, "structure": {"cell": {"a": 6.75, "b": 3.789, "c": 9.477, "beta": 90.03}, "sites": [["Cr", "2e", 0.0733, 0.25, 0.3312], ["Sb", "2e", 0.4179, 0.25, 0.6987], ["Se", "2e", 0.0713, 0.25, 0.8242], ["Se", "2e", 0.3858, 0.25, 0.1601], ["Se", "2e", 0.7942, 0.25, 0.5121]], "relaxed_in": "r²SCAN+rVV10", "starting_structure": "a calculated one from the Alexandria database"}, "ground_state": {"method": "r²SCAN+rVV10", "program": "dft", "energy_above_hull_meV_per_atom": 46, "magnetic_order": "ferromagnetic", "kind_of_order_is_decided_in_this_method": false}, "notes_on_the_results": {"notes": ["No permittivity is given. In r²SCAN+rVV10 the gap is under 0.3 eV, so the crystal was relaxed again in PBEsol+U, with a U of 2.8 eV on Cr. These results are for that crystal, and the structure that is given is the one from which it began. The new cell is 0.8% smaller. In PBEsol+U the crystal has no gap, so it screens a steady field completely.", "The remaining notes are on the crystal's structure and ground state.", "The crystal lies 46 meV per atom above another structure of this formula, one from the Materials Project in space group Pnma.", "The magnetic order is undecided, since the lowest states are too close to rank with confidence.", "The gap depends on the order: in r²SCAN+rVV10 and on the same k-points, another state, with opposed spins and no net moment, has a gap that is 0.22 eV wider.", "Calculated moments can open a gap as narrow as this crystal's in one that is really a metal, as r²SCAN's do in TaSe₂, though a real gap may also be wider."]}, "run_times": {"this_property": ["r²SCAN+U+rVV10 single point, 12 runs (10 atoms, spin-polarised): from 12 s (24 k-points, light settings) to 30 s (36 k-points) on 4 vCPUs (Intel Xeon), summing to 3.9 min.", "r²SCAN+U+rVV10 single point (10 atoms, 192 k-points, spin-polarised): 18 s on 16 vCPUs (AMD EPYC).", "r²SCAN+U+rVV10 search for the lowest filling of the orbitals, 2 runs (10 atoms, 18 k-points, spin-polarised, light settings): 25 to 29 s each on 4 vCPUs (Intel Xeon).", "r²SCAN+U+rVV10 relaxation, 2 runs (10 atoms, spin-polarised): 23 s (72 k-points, 7 steps) and 28 s (360 k-points, 2 steps) on 16 vCPUs (Intel Xeon).", "PBEsol+U single point, 12 runs (10 atoms, spin-polarised): from 7 s to 27 s (both of those: 24 k-points, light settings) on 4 vCPUs (Intel Xeon), summing to 3.5 min.", "PBEsol+U search for the lowest filling of the orbitals, 2 runs (10 atoms, 18 k-points, spin-polarised, light settings): 11 to 15 s each on 4 vCPUs (Intel Xeon).", "PBEsol+U relaxation, 2 runs (10 atoms, spin-polarised): 20 s (396 k-points, 2 steps) and 36 s (168 k-points, 9 steps) on 16 vCPUs (Intel Xeon).", "PBEsol+U single point with band energies, 5 runs (10 atoms, 396 k-points, spin-polarised): from 20 s (bands at 20 k-points) to 53 s (bands at 270 k-points) on 16 vCPUs (Intel Xeon), summing to 2.8 min.", "Together these used 1.9 vCPU-hours."]}}